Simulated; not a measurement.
{"formula": "Li6MoN4", "space_group": "P4_2/nmc", "property": "large polarons", "method": {"name": "r²SCAN, by Fröhlich's model and Feynman's solution of it, from the band masses, the Born charges and the vibrations at Γ", "program": "dft", "known_error": "In our tests on six simple semiconductors and halides, the electrons' coupling lay within 20% of the value that follows from measurements in five (listed by Devreese, arXiv:cond-mat/0004497) and was half of it in CuCl (whose measured phonon we took from memory), and holes, edges of d or f bands and compounds of Pb, Bi or Po weren't tested."}, "notes": ["Masses are in electron masses, at the polar phonons' energy from each band edge, and α is the Fröhlich coupling. The model leaves out short-range forces, which can trap a carrier whatever its α.", "Here k is in the reciprocal vectors of the cell that is given.", "The remaining notes are on the crystal's structure and ground state.", "The gap in r²SCAN is typically 20 to 30% too narrow, by our tests."], "caution": "Some of these results are doubtful; see the notes after them.", "structure": {"origin_choice": 2, "cell": {"a": 6.632, "c": 4.881}, "sites": [["Li", "4d", 0.25, 0.25, 0.17], ["Li", "8f", 0.5363, 0.4637, 0.25], ["Mo", "2a", 0.75, 0.25, 0.75], ["N", "8g", 0.25, 0.5086, 0.4486]], "relaxed_in": "r²SCAN", "starting_structure": "a calculated one from the Materials Project"}, "values": {"electron_frohlich_coupling": 2.0, "electron_polaron_binding_meV": 174, "electron_polaron_mass_m_e": 3.2, "hole_frohlich_coupling": 1.95, "hole_polaron_binding_meV": 169, "hole_polaron_mass_m_e": 2.9, "mean_longitudinal_polar_phonon_meV": 85}, "ground_state": {"method": "r²SCAN", "program": "dft", "energy_above_hull_meV_per_atom": 0, "magnetic_order": "none"}, "notes_on_the_results": {"notes": ["ε∞ is 4.71 and ε₀ is 9.80, and 1/ε∞ − 1/ε₀, as a mean over directions, is 0.110. The longitudinal polar modes that screen most lie between 60 and 108 meV.", "Electrons, at a point near k = (0, 0, 0.27): the conductivity mass is 2.2, and α uses ⟨√m⟩² = 2.0. Summed over the polar modes, α is 2.00, and with a mean phonon of 85 meV the length √(ħ/2mω) is 4.7 Å. The polaron is bound by 174 meV, and its mass is 3.2. So heavy a carrier, with so short a length, may really be a small polaron, which this model doesn't describe.", "Holes, at Γ: the conductivity mass is 1.8, and α uses ⟨√m⟩² = 1.9. Summed over the polar modes, α is 1.95, and with a mean phonon of 84 meV the length √(ħ/2mω) is 4.9 Å. That is only a few atomic spacings, so the model's values are rough. The polaron is bound by 169 meV, and its mass is 2.9. With the band's anisotropy, the coupling adds to the polaron's mass, to first order, as α = 2.43 would in a round band. By direction and band, the masses run from about 1.0 to 8.1 or more, so one mass stands for them only roughly. The band is no ellipsoid, and by a rough estimate its warping could change the polaron's mass by a tenth to a fifth.", "Each band within 0.12 eV of an edge is calculated out to 0.4 Å⁻¹ from it, and interpolated smoothly between the calculated directions. The conductivity mass is from the carriers' mean squared speed in those bands, by Boltzmann's weights. Their kT is set to two fifths of the phonons' energy, so that a parabolic band's current would be carried at that energy.", "For the coupling and the range of masses, a band is taken as a parabola in each direction, which understates α and the polaron's mass where it flattens further out. Where it doesn't reach the phonons' energy, the parabola is fitted where it comes nearest to that, and is rough. In the coupling, a split-off band counts by its Boltzmann factor at 300 K, or is left out if it's over 0.04 eV away and flat in some direction. A polaron's mass is the conductivity mass times the factor that Feynman's whole solution gives for the ellipsoid that best fits its band."]}, "run_times": {"this_property": ["r²SCAN DFPT Γ-point phonons, permittivity and Born charges with their ground state (22 atoms, 48 k-points, further k-points of its own for the field's response): 19 s on 16 vCPUs (AMD EPYC).", "r²SCAN single point with band energies, 2 runs (22 atoms, 48 k-points, bands at 49 k-points): 10 s each on 16 vCPUs (Intel Xeon).", "Together these used 10 vCPU-minutes."]}}